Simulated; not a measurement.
{"material": "amorphous B₃₇Si₃₂Y₃₁ oxynitride with 50% N", "nominal_atomic_percent": {"B": 15.89, "N": 28.52, "O": 28.52, "Si": 13.75, "Y": 13.32}, "how_its_cells_were_made": "The learned potential PET-MAD-S 1.6 cooled 6 melts of about 100 atoms (starting temperature 3900 to 4500 K) at 110 to 120 K/ps, with its pressure corrected to DFT's, to 45% of their starting temperature, and then to 300 K in a few ps. VASP, in r²SCAN+rVV10 without spin, then relaxed each glass's atoms and volume at 0 K. Springs kept the hot anions from pairing. So fast a quench leaves more disorder than a real glass has, and the composition may really crystallise or unmix.", "caution": "Some of these results are doubtful; see the notes after them.", "cell": "Number 2 of 6. One cell's values scatter about the glass's.", "atoms_in_the_cell": {"B": 16, "N": 28, "O": 29, "Si": 13, "Y": 14}, "structure": {"method": "A learned potential's quench, last relaxed in r²SCAN+rVV10 by our DFT code.", "cubic_cell_side_angstrom": 10.654, "positions_angstrom": {"B": [[6.79, 6.25, 1.1], [4.61, 1.34, 0.27], [5.07, 8.68, 9.08], [8.69, 5.26, 9.31], [2.06, 3.11, 5.67], [2.52, 10.43, 4.04], [0.71, 2.52, 3.6], [2.9, 8.33, 8.24], [4.56, 5.23, 1.87], [10.01, 1.52, 9.83], [6.55, 9.71, 7.47], [9.44, 6.97, 5.42], [6.06, 0.23, 9.65], [8.34, 4.86, 2.21], [8.26, 4.94, 4.6], [10.58, 3.78, 10.2]], "N": [[2.3, 6.65, 0.46], [4.16, 8.42, 1.74], [2.52, 4.89, 8.51], [1.74, 9.27, 0.3], [10.03, 10.28, 1.47], [8.75, 1.33, 10.59], [9.25, 4.14, 9.9], [3.42, 4.42, 1.37], [3.27, 7.45, 7.01], [4.89, 8.28, 4.69], [10.5, 7.18, 4.47], [10.35, 0.22, 9.14], [5.59, 9.57, 10.1], [7.28, 10.11, 6.26], [5.85, 1.43, 10.39], [0.38, 2.5, 9.77], [5.7, 5.32, 1.0], [3.42, 1.18, 0.75], [7.78, 3.55, 1.97], [3.86, 7.98, 9.46], [9.17, 8.05, 6.33], [1.87, 3.06, 4.26], [3.34, 3.28, 6.24], [8.14, 6.08, 1.53], [5.69, 8.56, 7.69], [5.6, 1.52, 5.99], [6.57, 0.2, 8.32], [8.71, 5.7, 5.69]], "O": [[7.22, 4.03, 4.59], [8.1, 2.21, 7.08], [0.67, 4.71, 0.33], [6.57, 9.77, 2.07], [0.91, 3.09, 6.48], [5.67, 6.16, 6.4], [8.36, 9.43, 4.02], [2.69, 9.73, 8.02], [1.14, 6.01, 6.35], [5.24, 3.07, 3.39], [3.0, 1.93, 8.36], [4.88, 3.84, 8.36], [4.45, 6.03, 3.04], [1.67, 10.12, 3.0], [7.28, 5.26, 9.05], [10.05, 10.46, 5.95], [6.57, 7.61, 0.79], [2.11, 10.16, 5.32], [1.16, 5.52, 2.74], [9.38, 6.35, 8.82], [0.85, 2.16, 2.29], [7.38, 1.48, 3.52], [10.12, 2.57, 4.18], [3.71, 0.45, 3.92], [2.41, 7.61, 3.71], [9.04, 5.01, 3.45], [1.48, 7.56, 8.43], [8.97, 8.74, 10.41], [0.29, 7.95, 2.02]], "Si": [[9.4, 10.32, 10.48], [0.86, 9.57, 1.71], [0.94, 7.07, 3.26], [6.93, 1.12, 6.9], [5.64, 8.94, 1.05], [6.84, 2.99, 3.28], [4.05, 7.6, 3.34], [3.02, 8.15, 0.41], [8.76, 9.52, 5.59], [1.94, 5.22, 1.24], [4.83, 7.57, 6.27], [3.3, 3.49, 7.95], [2.15, 6.2, 7.56]], "Y": [[0.15, 7.23, 10.23], [1.95, 0.65, 9.78], [3.28, 2.41, 2.59], [7.24, 3.26, 10.38], [7.63, 6.76, 7.46], [9.28, 1.61, 2.26], [5.47, 3.82, 6.04], [10.15, 1.62, 7.19], [0.92, 8.53, 6.22], [0.21, 4.7, 4.89], [6.06, 10.46, 4.17], [3.57, 0.77, 6.52], [4.28, 5.52, 9.85], [8.49, 8.42, 2.06]]}}, "density": {"method": "The volume that VASP's r²SCAN+rVV10 gave after the learned potential's quench.", "known_error": "It was 4% from the measured density (root mean square) in 45 oxide glasses and dense films.", "g_per_cm3": 3.62}, "thermal_conductivity": {"method": "Calculated by the harmonic theory of Allen and Feldman, in r²SCAN+rVV10 without spin, by our plane-wave PAW DFT code. That relaxed the cell's atoms again at its volume, to 0.003 eV/Å, and found its force constants by perturbation theory, at 500 eV and Γ. They were interpolated to 4×4×4 wavevectors, with the long-ranged forces of the Born charges. A mode's diffusivity sums its couplings to the others by the heat flux, and we gave that sum's delta function a Gaussian's standard deviation of 1.5 meV, which is four spacings of the lower half of the modes. The modes have Bose–Einstein statistics, and the structure is frozen at every temperature. Anharmonicity, the long free paths of sound waves, any electrons' heat and a film's interfaces are left out.", "known_error": "It usually reads low, and it failed its check on films. For about 55 bulk oxide glasses at room temperature, it gave a median 0.8 of the measured value, and 0.65 to 1.1 for eight in ten. About a quarter of those were measured as diffusivities, which we multiplied by our own heat capacities. For 19 oxide and nitride films the median was 0.8 too, but that range was 0.5 to 1.6, and it predicted the changes between one laboratory's films no better than assuming none. In–Zn and In–Ga–Zn oxides read 0.45 to 0.75, and no oxide of Hf or Zr could be checked. Other temperatures are nearly unchecked, and the cold values can be much lower still, as Si₃N₄'s was at 100 K.", "at_300_k_w_per_m_k": 0.706, "along_x_y_and_z_at_300_k_w_per_m_k": [0.73, 0.674, 0.714], "by_temperature_w_per_m_k": {"100 K": 0.379, "150 K": 0.508, "200 K": 0.596, "250 K": 0.659, "300 K": 0.706, "400 K": 0.771, "500 K": 0.811, "600 K": 0.838}}, "dielectric_response": {"method": "Perturbation theory in r²SCAN+rVV10 by our DFT code, on a shifted 2×2×2 mesh, with the ions' part from the harmonic modes at Γ. One soft mode can dominate that part in a cell.", "known_error": "These weren't themselves checked against measurements. In 356 oxide cells both constants were a median 2% above those of a method in VASP, whose static constant erred by about 25% against measured oxides. That one was 1.6 to 1.8 times too high for five of nine films with much La or Zr, and only 0.4 to 0.6 of the four highest measured constants, those of Nb₂O₅, SrTa₂O₆, LaLuO₃ and a bismuth borate.", "electronic_dielectric_constant": 3.71, "static_dielectric_constant": 11.8, "mean_born_charges_e": {"B": 1.97, "N": -2.32, "O": -2.06, "Si": 3.19, "Y": 3.7}}, "notes_on_the_results": {"caution": ["In this cell, as last relaxed in r²SCAN+rVV10 by our DFT code, boron has only two neighbours within 2 Å at 1 of 16 sites. The learned potential's fast quench often leaves such atoms, which a real glass needn't have. In r²SCAN+rVV10, cells with them typically have a harmonic mode at 1,800 to 2,100 cm⁻¹, which cells without them lack."]}, "run_times": ["r²SCAN+rVV10 relaxation, perturbation theory with a field and Allen–Feldman sums in our DFT code (100 atoms): 341 s on 16 vCPUs (AMD EPYC)."]}